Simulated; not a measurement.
{"formula": "BaBe2MnCl8", "space_group": "R-3", "property": "orbital make-up of the electronic states", "method": {"name": "r²SCAN+U (U = 1.7 eV on Mn), with Löwdin's projections of the states", "program": "our DFT code", "known_error": "In our tests on eleven compounds of Cr to Ni, VASP's U, which acts on other orbitals than our DFT code's, gave the d states 1 to 9 points more of the valence edge, in one made the lowest empty state another band's, and moved the d states' centre up by up to 0.4 eV and the anion's p down by up to 0.6 in the five where those were compared, while another choice of orbitals often changes a share by 10 to 60% of itself."}, "notes": ["Our DFT code projects the states on free atoms' orbitals, made orthogonal by Löwdin's method, and our own script averages over energy, so counts and shares are approximate.", "A shell's centre is the mean energy of the middle 80% of its filled states, over all its element's atoms, and its marks are the means around their 10% and 90% points. Its count includes its share of the bonds, so a formally empty shell has one too.", "Energies are from the valence-band top, and states are counted down to −12 eV, or −17 for Ba 5p and Cl 3p. A shell may have gaps between its marks, so its centre is a mean and needn't be a level. Weight in a distant band can pull a mark far out, and the centre too.", "The U lowers the filled states of the shell that it acts on and raises the empty ones, so these figures depend on its size.", "The shares of the highest filled and the lowest empty state are means over any states that are degenerate with them. Those within 0.3 eV can differ, since a flatter band nearby can outweigh that state.", "The rest of the states lies in shells that aren't named, such as most elements' outer s, or in no orbital, as between the atoms. Most metals' empty p shells aren't projected on, so their neighbours' counts and shares take in part of that weight.", "The empty d shell of Ba is projected on for the shares, and not for the counts.", "The d shell of Ba is wide enough to take in part of the neighbours' states, so its weight in the filled states can be too high.", "These states are calculated without spin–orbit coupling, which would split Ba 5p.", "The remaining notes are on the crystal's structure and ground state.", "In our tests on five chlorides and bromides, the gap in r²SCAN with a U was up to 1.5 eV too narrow.", "r²SCAN+U can choose the wrong magnetic order, or give one to a crystal that really has none."], "caution": "The crystal's structure or ground state is in some doubt; see the notes after the results.", "structure": {"cell": {"a": 5.992, "c": 25.83}, "sites": [["Ba", "3a", 0, 0, 0], ["Be", "6c", 0, 0, 0.2481], ["Mn", "3b", 0, 0, 0.5], ["Cl", "6c", 0, 0, 0.3262], ["Cl", "18f", 0.0068, 0.3269, 0.7746]], "relaxed_in": "r²SCAN+U (U = 1.7 eV on Mn)", "starting_structure": "a calculated one from the Alexandria database"}, "values": {"filled_shells": {"Ba 5p": {"electrons_per_atom": 6.0, "centre_eV": -11.69, "lower_mark_eV": -11.7, "upper_mark_eV": -11.6}, "Mn 3d": {"electrons_per_atom": 5.2, "centre_eV": -2.61, "lower_mark_eV": -4.0, "upper_mark_eV": -0.5}, "Cl 3p": {"electrons_per_atom": 5.5, "centre_eV": -2.0, "lower_mark_eV": -4.0, "upper_mark_eV": -0.6}}, "shares_within_0.3_eV_of_the_valence_band_top_percent": {"Cl 3p": 69, "Mn 3d": 28, "Ba 5d": 1, "the rest": 2}, "shares_within_0.3_eV_of_the_conduction_band_bottom_percent": {"Mn 3d": 91, "Ba 5d": 2, "Cl 3p": 1, "the rest": 6}, "shares_of_the_highest_filled_state_percent": {"Cl 3p": 71, "Mn 3d": 28, "the rest": 2}, "shares_of_the_lowest_empty_state_percent": {"Mn 3d": 87, "Ba 5d": 4, "Cl 3p": 1, "the rest": 8}, "other_spins_edge_below_the_valence_band_top_eV": 0.46, "other_spins_edge_above_the_conduction_band_bottom_eV": 0.4, "top_and_bottom_have_opposite_spins": true}, "ground_state": {"method": "r²SCAN+U", "program": "our DFT code", "energy_above_hull_meV_per_atom": 24, "magnetic_order": "ferromagnetic", "kind_of_order_is_decided_in_this_method": false}, "notes_on_the_results": {"notes": ["The highest energy at which Ba 5p holds most of the states is −11.56 eV, and the next band begins 6.75 eV above that.", "The remaining notes are on the crystal's structure and ground state.", "The magnetic order is undecided, since the lowest states are too close to rank with confidence.", "The gap depends on the order: in r²SCAN+U and on the same k-points, another state, with opposed spins and no net moment, has a gap that is 0.14 eV wider."]}, "run_times": {"this_property": ["Our DFT code, r²SCAN+U single point with density of states, 2 runs (12 atoms, 5×5×5 k-mesh, 11×11×11 k-mesh for the density of states, spin-polarised): 51 to 53 s each on 16 vCPUs (Intel Xeon).", "Of these, the runs added for the analysis of the shells (methods run: r²SCAN+U) used 14 vCPU-minutes.", "Of these, the runs added for the analysis of the band edges (methods run: r²SCAN+U) used 14 vCPU-minutes.", "A calculation may also rest on runs that weren't added for it."]}}